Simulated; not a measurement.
{"step": "CpH* → (Cp)* + H*", "abbreviations": {"CpH": "cyclopentadiene, C5H6", "Cp": "cyclopentadienyl, C5H5"}, "face": "CoAl(110)", "about": "Part of a network of reactions for the thermal atomic layer deposition of CoAl on itself. The slab was cut from the crystal at rev-vdW-DF2's lattice (a = 2.839 Å), and is 6.2 Å thick, with its lowest 50% of atoms held and Al and Co outermost. It's the face that NiAl and RhAl have lowest in rev-vdW-DF2, and its surface energy is 5% above that of CoAl's own lowest, (210), at the middle of the film's range of chemical potentials. In rev-vdW-DF2's tests of this slab with Cl, CO and an adatom, a finer k-mesh than the energies' moved an energy of adsorption by up to 0.02 eV (0.8%), a wider cell (where the site was the same) by 0.006 eV (0.3%), and more held layers by 0.04 eV (1.9%), where the percentages are of those energies' mean size. The clean slab has no moment in rev-vdW-DF2, but r²SCAN+rVV10 has a magnetic state that is 41 meV an atom lower, which isn't used.", "method": "Plane-wave PAW DFT in our DFT code. rev-vdW-DF2 made the structures and vibrations, from starts that learned potentials proposed, and r²SCAN+rVV10, optB88-vdW and RPBE are single points on those structures. optB88-vdW is close kin to rev-vdW-DF2, so their agreement shows little, and RPBE has no dispersion, so it binds large fragments too weakly. A star marks what is adsorbed. Each fragment is alone in its cell on a clean face, where a film that grows is crowded and rough. Energies are electronic, with no zero-point energy unless they say so. The slab is Al32Co32, with its lowest 32 atoms held, in a cell of 0.91 nm² by 22.5 Å, with a dipole correction. Its k-mesh is 2×2 shifted for structures and 3×3 shifted for energies, which are extrapolated from a Gaussian smearing of 0.2 eV. Each energy had a search for lower electronic states. rev-vdW-DF2's also tested for a magnet, and the other methods have spin only where it found one. Wavenumbers are with the slab held still, so by the reduced mass the stretch of a bond to one of its atoms is too low, by up to about half where that atom is much the lighter. Reactants and products are each at their lowest found, and apart, from runs that aren't among those timed here. Free molecules and solids were relaxed in rev-vdW-DF2 too, in cells and meshes of their own, and each method has one cutoff for them and the slab. Atoms count as bonded within 1.22 times the sum of their covalent radii plus 0.1 Å, and hollows of different stacking aren't told apart.", "search": "The learned potential PET-MAD began 18 scans and 40 guesses with the bonds half made, and refined the lowest, which it also tried at 24 other places. Another learned potential climbed from 32 copies of the lowest tops. DFT tried 4 of the lowest paths, and a lower one may exist. Moves between sites and conformers are taken to be faster than the step. One calculator jumped between all these structures, which is the likely cause of any warning on its trajectory's energy.", "known_errors": ["Against 15 barriers of small molecules on Ru, Rh, Ir and NiAl, derived from measurements (three are those of functionals that match molecular beams, one of them RPBE), the mean absolute error was 0.41 eV (46% of the mean size) in rev-vdW-DF2, 0.50 (55%) in r²SCAN+rVV10, 0.35 (39%) in optB88-vdW and 0.16 (18%) in RPBE. On average rev-vdW-DF2 put the 7 from the gas 0.56 eV (77%) too low, the 5 splittings on the surface 0.29 eV (31%) too low and the 3 recombinations 0.28 eV (22%) too high. In rev-vdW-DF2, 29 differences between them of over 0.2 eV (0.87 on average) were 58% off, and 86% had the right sign. So rev-vdW-DF2 missed our pass mark (0.2 eV and 25%, with differences under 50% off and 85% right in sign). RPBE met it. Trends between faces are barely tested. No measured case had a halogen, a precursor or a large ligand, or was on Mo or a silicide.", "A random 162 steps were searched again on PET-MAD alone, about three times as hard and from another seed. In rev-vdW-DF2 its top was over 0.1 eV lower (about 14% of a typical barrier) in 24, and that much higher in 11. Only 10 of the lower ones were converged saddles that lead to the products, and those were at most 0.5 eV lower.", "As a test of the program alone, VASP made r²SCAN+rVV10 single points on the same structures for 1099 steps of smaller fragments without spin. Its barriers differed from our DFT code's by a mean 0.004 eV (0.6% of their mean size), and by at most 0.03."], "outcome": "The top is a saddle that was converged on DFT's forces, with a negative curvature along its mode. DFT relaxations from its two sides gave the structures before and after it. Those could stop at 0.05 eV/Å, so either may be a shelf and no true minimum.", "top_above_the_reactants_eV": {"rev-vdW-DF2": 0.81, "r²SCAN+rVV10": 0.93, "optB88-vdW": 0.81, "RPBE": 0.8, "range": "0.13 eV, 16% of their mean size (0.12 eV without RPBE)"}, "top_above_the_free_molecule_eV": {"rev-vdW-DF2": -1.19, "r²SCAN+rVV10": -1.46, "optB88-vdW": -1.01, "RPBE": 0.09, "range": "1.55 eV, 165% of their mean size (0.45 eV without RPBE)", "signs": "differ, but only by RPBE's"}, "reaction_energy_eV": {"rev-vdW-DF2": -0.09, "r²SCAN+rVV10": -0.09, "optB88-vdW": -0.06, "RPBE": 0.01, "range": "0.10 eV, of values near zero (0.03 eV without RPBE)", "signs": "too near zero to tell"}, "rates": {"about": "By transition-state theory, at kT/h over the highest in free energy of the top and the two sides, with no tunnelling, diffusion or count of equivalent paths. Where two fragments meet, a constant is per site, and is to be multiplied by both coverages. The adsorbate's atoms vibrate harmonically on a rigid slab, with imaginary modes and those under 50 cm⁻¹ raised to that, which understates the entropy of what is loosely bound.", "°C": [200, 300, 400], "forward": {"rev-vdW-DF2_zero_point_change_to_the_top_eV": -0.15, "rev-vdW-DF2_prefactor_over_the_top_at_300_°C_per_s": "2.9e+13", "log10_rate_constant_per_s": {"rev-vdW-DF2": [6.4, 7.7, 8.6], "r²SCAN+rVV10": [5.1, 6.7, 7.8], "optB88-vdW": [6.4, 7.7, 8.6], "RPBE": [6.5, 7.8, 8.7], "range": [1.4, 1.1, 0.9], "range_without_RPBE": [1.3, 1.0, 0.8]}}, "backward": {"rev-vdW-DF2_zero_point_change_to_the_top_eV": 0.02, "rev-vdW-DF2_prefactor_over_the_top_at_300_°C_per_s": "1.5e+13", "log10_rate_constant_per_s": {"rev-vdW-DF2": [3.3, 5.0, 6.3], "r²SCAN+rVV10": [2.1, 4.1, 5.4], "optB88-vdW": [3.6, 5.3, 6.5], "RPBE": [4.5, 6.1, 7.1], "range": [2.4, 2.0, 1.7], "range_without_RPBE": [1.5, 1.2, 1.1]}}, "from_the_gas": {"about": "Of an ideal gas that is trapped at every collision, and then either leaves or takes this step, on 15 sites a nm².", "collisions_per_site_and_s_at_10_Pa": [9900.0, 9000.0, 8300.0], "log10_chance_per_collision": {"rev-vdW-DF2": [0.0, 0.0, 0.0], "r²SCAN+rVV10": [0.0, 0.0, 0.0], "optB88-vdW": [0.0, 0.0, 0.0], "RPBE": [-4.8, -4.7, -4.6], "range": [4.8, 4.7, 4.6], "range_without_RPBE": [0.0, 0.0, 0.0]}}}, "in_rev-vdW-DF2": {"apart": {"CpH*": "C to 1 Al and 1 Co (×2); C to 1 Co (×2)", "(Cp)*": "C to 1 Al; C to 1 Co (×2); C to 1 Al and 1 Co (×2)", "H*": "H to 2 Co"}, "along_the_path": {"before": {"eV_against_the_top_on_the_structures_mesh": -0.12, "parting_C7–H9_Å": 1.17, "bonded": "C to 1 Co; C to 1 Al and 1 Co; H to 1 Co"}, "top": {"eV_against_the_top_on_the_structures_mesh": 0.0, "parting_C7–H9_Å": 1.46, "bonded": "C to 1 Co (×2); C to 1 Al and 1 Co; H to 1 Co"}, "after": {"eV_against_the_top_on_the_structures_mesh": -0.69, "parting_C7–H9_Å": 2.46, "bonded": "C to 1 Co (×2); C to 1 Al and 1 Co; H to 1 Al and 2 Co"}}, "at_the_top": {"bonds_to_the_slab_Å": {"C3–Co(s)": [2.06], "C5–Co(s)": [2.21], "C5–Al(s)": [2.35], "C7–Co(s)": [2.14], "H9–Co(s)": [1.55]}, "own_bonds_Å": {"C1–C3": 1.46, "C3–C5": 1.47, "C5–C7": 1.5, "C1–C10": 1.37, "C7–C10": 1.48}, "bader_charge_e": -0.7, "bader_charges_e": {"C1": -0.1, "C3": -0.15, "C5": -0.36, "C7": -0.11, "C10": -0.11}, "work_function_eV": {"clean": 5.0, "with_it": 4.17}, "d_band_centre_of_the_bonded_atoms_when_clean_eV": -0.72, "largest_move_of_a_slab_atom_Å": 0.18, "wavenumbers_cm-1": "829i 92 101 126 190 289 310 499 570 639 726 752 782 793 885 903 941 978 1025 1034 1086 1101 1202 1215 1278 1333 1483 1789 2914 2976 3065 3095 3115", "structure_Å": "C1 0.00 0.00 2.53; H2 -1.05 0.01 2.82; C3 0.69 -1.18 2.01; H4 0.48 -2.16 2.42; C5 2.07 -0.74 1.72; H6 2.88 -1.39 2.09; C7 2.19 0.71 2.09; H8 3.02 0.94 2.77; H9 2.69 1.77 1.22; C10 0.83 1.09 2.56; H11 0.56 2.09 2.88; Co(s) 0.89 -1.39 -0.03; Al(s) 3.37 -1.50 -0.09; Co(s) 2.49 0.87 -0.03"}}, "notes": ["No barrier was sought between the gas and its adsorbed state."], "run_times": ["a search for a fragment's poses with the learned potential PET-MAD (75 atoms): 568 s on 16 vCPUs (AMD EPYC).", "a search for a step's saddles with the learned potential PET-MAD (75 atoms): 481 s on 16 vCPUs (AMD EPYC).", "rev-vdW-DF2 search for a saddle and its ends in our DFT code, with the learned potential PET-MAD choosing the steps, 2 runs (75 atoms): 288 to 881 s each on 16 vCPUs (AMD EPYC).", "rev-vdW-DF2 relaxation of a slab in our DFT code (64 atoms): 17 s on 16 vCPUs (AMD EPYC).", "rev-vdW-DF2 single point on a slab in our DFT code, with a search for lower electronic states, 3 runs (64 to 75 atoms): 11 to 458 s each on 16 vCPUs (AMD EPYC).", "r²SCAN+rVV10 single point on a slab in our DFT code, with a search for lower electronic states, 2 runs (64 to 75 atoms): 62 to 108 s each on 16 vCPUs (AMD EPYC).", "optB88-vdW single point on a slab in our DFT code, with a search for lower electronic states, 2 runs (64 to 75 atoms): 23 to 43 s each on 16 vCPUs (AMD EPYC).", "RPBE single point on a slab in our DFT code, with a search for lower electronic states, 2 runs (64 to 75 atoms): 15 to 40 s each on 16 vCPUs (AMD EPYC).", "searches for saddles and their ends with a learned potential, and not DFT (75 atoms): 6 s on one shared H100.", "rev-vdW-DF2 force constants of an adsorbate by finite differences in our DFT code, 2 runs (75 atoms): 334 to 484 s each on 16 vCPUs (AMD EPYC)."]}